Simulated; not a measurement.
{"material": "amorphous SiO₂/largely crystalline HfO₂ with an oxide layer of 75% Yb and 25% In", "family": "dipole layers between amorphous silica and largely crystalline hafnia", "design": {"dopant": "Yb", "codopant": "In", "share": 25}, "added_cations_1e14_per_cm2": {"In": 1.81, "Yb": 5.44}, "method": "Learned potentials made this structure. NEP89 quenched the two films, and PET-MAD relaxed them, and then, with every mass set to 25 u, melted the middle of the stack at 5000 K, held it at 3200 K for 4.5 ps, cooled it to 1400 K in 9 ps and then to 100 K, and relaxed it. r²SCAN in VASP at 420 eV (PAW, Γ point, dipole correction) then relaxed it for up to 12 steps, towards 0.12 eV/Å. Atoms tagged 0 stayed where the potentials put them, and those tagged 2 moved as one body. A threshold shift is the vacuum step of a blank, which is the same stack with a layer of HfO₂, less this stack's. The learned potential is poor for open 4f shells, so it melted Lu in place of Yb, and only the DFT relaxation tells the two apart. There Yb is trivalent, with its 4f electrons held in the core, so their levels are left out of the gap. Our DFT code has no PAW file of Eu, Gd or Yb with 4f in the core, so VASP calculated these cells. The undoped ones are our DFT code's.", "check_against_measurements": "This method missed its check: for six elements, differences between mean shifts were 0.32 V off, where 0.25 was allowed and predicting no change gives 0.44. That supports a large change's direction, and not its size. The other quantities are unchecked. No measured shift was compared for In. No measured shift was compared for Yb.", "limits": "There is no silicon channel, gate metal or fixed charge, and the layer was put at the interface by hand. The potentials have no explicit long-range electrostatics. PET-MAD's energies favour large dipoles more than r²SCAN's do, so it probably exaggerates differences between layers. The slab's free faces can set its gap. The melt's height is fixed by an assumed volume for each oxide, which the added thickness mostly repeats.", "note": "This is one small glass. Its step scatters from glass to glass by 0.6 to 1.2 V, depending on the layer, so only the mean of many is a prediction. A state's shares are of its weight inside VASP's PAW spheres, and another division would give other shares.", "zero_of_the_shifts": "The blank only adds HfO₂ to HfO₂, which should shift nothing, yet its vacuum step lies 0.26 ± 0.05 V from that of the stack with no layer, for an unknown cause. So the zero of these shifts is unsure by about that much, and those from the blank were mostly more negative than the measured ones. This layer's mean shift is negative from the blank and positive from the stack with no layer, so the calculation doesn't show which way it moves a threshold.", "threshold_shift_of_all_cells_V": {"mean": -0.165, "standard_error": 0.072, "cells": 125, "mean_from_the_stack_with_no_layer": 0.103}, "r2SCAN": {"vacuum_step_hafnia_less_silica_eV": -0.674, "slab_gap_eV": 3.564, "highest_filled_state_shares": {"O": 0.94, "Si": 0.0, "Hf": 0.06, "Yb": 0.0, "In": 0.0}, "lowest_empty_state_shares": {"O": 0.32, "Si": 0.03, "Hf": 0.28, "Yb": 0.08, "In": 0.29}, "threshold_shift_V": -0.943, "largest_force_left_eV_per_angstrom": 0.27, "dopants": {"In": {"effective_coordination_number": 4.86, "oxygen_bond_angstrom": 2.144, "share_of_its_oxygens_on_Si": 0.7, "share_of_its_oxygens_on_Hf": 0.3}, "Yb": {"effective_coordination_number": 5.48, "oxygen_bond_angstrom": 2.221, "share_of_its_oxygens_on_Si": 0.47, "share_of_its_oxygens_on_Hf": 0.63}}, "Si_O_Si_bridges": 41, "oxygens_on_one_Si": 14, "O_O_bonds": 0}, "structure_from_the_learned_potentials": {"cell_angstrom": [10.5, 10.5, 29.0], "elements": "O O O O Si O Si O O O O O Si O O Si Si Si O Si Si O O O Si O Si O O Si O O O Si O O O O O Si Si O O Si O O O O O Si Si O O O O O O Si Si O Si O O O Si Si O O Si O O Si O O Hf Hf O O O O O O O O O Hf Hf O Hf O Hf Hf Hf Hf O O Hf O Hf O O O O O O O O Hf Hf O Hf Hf Hf O O O Hf O O O O O O Hf O Hf O O O O O O Hf Hf O O O Hf O O O O Hf Hf Yb O O In Yb Yb O O Yb O In Yb O O O Yb O O O O", "tags": "10110000110111101011100100001110110111110001000101110100000011100101001011211212112221121211122221221211121222221122222121121111121221211112221211111111111111111111", "positions_angstrom": [[0.482, 7.74, 12.038], [8.443, 6.073, 7.802], [5.232, 6.195, 10.338], [5.062, 9.686, 11.893], [9.724, 2.888, 8.284], [2.887, 0.908, 7.988], [4.263, 3.494, 6.956], [10.034, 6.24, 5.792], [0.968, 9.193, 9.966], [4.168, 8.692, 13.984], [4.219, 4.968, 6.289], [9.278, 6.37, 10.536], [3.604, 1.751, 9.189], [2.849, 7.465, 10.511], [9.695, 5.948, 13.291], [7.697, 0.242, 5.813], [3.723, 9.855, 12.93], [8.454, 5.959, 6.169], [6.522, 1.236, 11.457], [3.499, 3.683, 11.211], [6.23, 5.855, 15.915], [3.634, 6.554, 8.151], [2.22, 6.694, 5.986], [9.544, 0.207, 11.519], [1.938, 1.7, 6.902], [7.77, 4.581, 5.579], [6.352, 8.117, 6.073], [4.83, 7.526, 5.929], [7.408, 4.742, 9.853], [5.74, 0.076, 10.685], [0.632, 2.358, 11.751], [3.028, 2.708, 6.2], [8.924, 8.811, 8.969], [8.796, 5.424, 9.276], [8.655, 2.882, 7.096], [9.363, 2.003, 9.621], [6.734, 5.103, 12.462], [4.628, 5.443, 15.642], [2.98, 2.256, 10.6], [9.781, 1.763, 11.201], [7.491, 9.409, 8.456], [9.236, 10.458, 5.37], [0.541, 7.594, 7.887], [1.697, 8.385, 11.148], [6.641, 9.567, 5.341], [3.904, 3.24, 8.548], [10.012, 4.357, 8.918], [6.733, 9.656, 9.851], [6.643, 8.289, 7.656], [3.683, 6.283, 9.777], [6.191, 4.972, 10.933], [6.498, 7.297, 15.287], [7.672, 0.173, 7.447], [2.38, 9.448, 12.121], [0.144, 10.117, 7.655], [0.609, 8.67, 5.486], [5.844, 3.1, 6.785], [0.024, 8.908, 8.735], [0.727, 7.261, 6.287], [7.322, 1.73, 5.261], [9.49, 6.983, 12.055], [2.794, 0.038, 16.786], [2.936, 4.95, 10.359], [1.306, 0.767, 5.73], [0.179, 10.134, 6.024], [7.398, 1.473, 12.77], [0.671, 2.4, 7.702], [5.145, 3.709, 11.08], [3.73, 6.478, 6.553], [7.495, 7.1, 5.527], [4.775, 0.736, 9.598], [7.357, 3.101, 6.168], [1.778, 5.371, 16.188], [4.354, 3.813, 17.986], [7.41, 7.128, 23.311], [0.851, 9.994, 16.127], [9.84, 8.8, 15.212], [8.558, 1.878, 23.739], [6.55, 5.776, 17.528], [8.884, 3.629, 21.926], [7.616, 3.38, 18.901], [10.104, 8.687, 20.073], [3.308, 5.374, 23.736], [0.91, 3.625, 21.733], [0.871, 8.877, 23.691], [8.971, 1.701, 18.393], [8.782, 8.87, 18.59], [8.56, 8.876, 23.739], [0.972, 3.493, 19.633], [6.159, 3.63, 21.726], [3.448, 1.926, 17.194], [5.743, 3.628, 19.495], [0.669, 6.941, 19.599], [7.411, 3.628, 23.312], [3.314, 8.881, 23.735], [6.118, 8.879, 23.68], [4.75, 8.88, 22.205], [10.264, 3.33, 14.368], [10.002, 8.878, 22.216], [3.313, 1.878, 23.735], [7.717, 0.125, 13.632], [3.63, 3.628, 21.918], [2.045, 5.55, 19.001], [9.986, 10.424, 17.642], [1.87, 8.27, 15.997], [3.634, 7.129, 21.926], [9.482, 5.299, 16.232], [4.75, 1.88, 22.205], [7.413, 0.127, 23.312], [0.869, 1.88, 23.693], [10.001, 1.879, 22.218], [2.163, 3.627, 23.316], [5.953, 0.048, 19.454], [1.987, 2.527, 15.87], [8.883, 7.131, 21.92], [6.113, 5.379, 23.683], [2.163, 7.128, 23.316], [6.16, 7.127, 21.724], [0.912, 7.131, 21.732], [10.115, 5.333, 19.989], [3.633, 0.131, 21.919], [4.723, 2.487, 15.639], [2.282, 2.405, 18.767], [2.168, 0.128, 23.317], [3.505, 0.829, 13.458], [5.925, 7.255, 19.233], [10.226, 3.405, 17.942], [10.144, 2.066, 20.077], [5.072, 1.856, 20.093], [0.866, 5.382, 23.684], [5.128, 5.466, 20.014], [8.556, 5.381, 23.735], [4.747, 5.378, 22.207], [3.419, 5.506, 17.407], [6.117, 1.881, 23.679], [4.966, 8.895, 20.067], [4.27, 7.277, 17.767], [0.46, 3.835, 16.096], [7.94, 7.054, 19.277], [8.886, 0.128, 21.926], [0.912, 0.127, 21.736], [6.161, 0.127, 21.726], [6.34, 1.278, 15.802], [9.997, 5.381, 22.211], [0.188, 6.936, 15.598], [5.855, 9.934, 15.454], [6.626, 2.352, 13.894], [9.686, 9.751, 13.313], [5.079, 3.882, 14.048], [6.471, 8.71, 13.774], [6.96, 4.635, 15.115], [10.197, 7.371, 17.85], [1.713, 2.091, 13.524], [8.413, 8.107, 12.556], [8.495, 4.306, 13.686], [8.608, 5.267, 18.181], [7.96, 0.265, 19.373], [5.325, 0.953, 17.684], [8.051, 1.743, 16.633], [4.046, 8.851, 16.169], [6.713, 8.957, 18.228], [3.228, 3.72, 12.818], [0.671, 0.382, 14.369], [8.581, 2.493, 12.243]]}, "structure_after_r2SCAN": {"cell_angstrom": [10.5, 10.5, 29.0], "elements": "O O O O Si O Si O O O O O Si O O Si Si Si O Si Si O O O Si O Si O O Si O O O Si O O O O O Si Si O O Si O O O O O Si Si O O O O O O Si Si O Si O O O Si Si O O Si O O Si O O Hf Hf O O O O O O O O O Hf Hf O Hf O Hf Hf Hf Hf O O Hf O Hf O O O O O O O O Hf Hf O Hf Hf Hf O O O Hf O O O O O O Hf O Hf O O O O O O Hf Hf O O O Hf O O O O Hf Hf Yb O O In Yb Yb O O Yb O In Yb O O O Yb O O O O", "tags": "10110000110111101011100100001110110111110001000101110100000011100101001011211212112221121211122221221211121222221122222121121111121221211112221211111111111111111111", "positions_angstrom": [[0.52, 7.816, 12.002], [8.443, 6.073, 7.802], [5.249, 6.241, 10.294], [5.103, 9.801, 11.823], [9.724, 2.888, 8.284], [2.887, 0.908, 7.988], [4.263, 3.494, 6.956], [10.034, 6.24, 5.792], [1.011, 9.214, 9.918], [4.202, 8.658, 13.818], [4.219, 4.968, 6.289], [9.326, 6.416, 10.472], [3.633, 1.743, 9.167], [2.883, 7.485, 10.524], [9.74, 6.058, 13.204], [7.697, 0.242, 5.813], [3.765, 9.894, 12.853], [8.454, 5.959, 6.169], [6.587, 1.35, 11.243], [3.518, 3.722, 11.162], [6.271, 5.941, 15.702], [3.634, 6.554, 8.151], [2.22, 6.694, 5.986], [9.599, 0.25, 11.401], [1.938, 1.7, 6.902], [7.77, 4.581, 5.579], [6.352, 8.117, 6.073], [4.83, 7.526, 5.929], [7.427, 4.764, 9.832], [5.784, 0.137, 10.596], [0.694, 2.425, 11.536], [3.028, 2.708, 6.2], [8.927, 8.806, 8.958], [8.817, 5.436, 9.261], [8.655, 2.882, 7.096], [9.304, 1.986, 9.552], [6.796, 5.248, 12.406], [4.674, 5.612, 15.364], [3.097, 2.234, 10.616], [9.816, 1.809, 11.099], [7.491, 9.409, 8.456], [9.236, 10.458, 5.37], [0.541, 7.594, 7.887], [1.739, 8.441, 11.113], [6.641, 9.567, 5.341], [3.904, 3.24, 8.548], [10.012, 4.357, 8.918], [6.753, 9.628, 9.854], [6.643, 8.289, 7.656], [3.694, 6.314, 9.76], [6.23, 5.054, 10.904], [6.693, 7.335, 15.063], [7.672, 0.173, 7.447], [2.424, 9.554, 12.017], [0.144, 10.117, 7.655], [0.609, 8.67, 5.486], [5.844, 3.1, 6.785], [0.024, 8.908, 8.735], [0.727, 7.261, 6.287], [7.322, 1.73, 5.261], [9.52, 7.072, 11.963], [2.78, 0.173, 16.604], [2.951, 4.961, 10.287], [1.306, 0.767, 5.73], [0.179, 10.134, 6.024], [7.426, 1.591, 12.58], [0.671, 2.4, 7.702], [5.172, 3.805, 11.136], [3.73, 6.478, 6.553], [7.495, 7.1, 5.527], [4.83, 0.728, 9.467], [7.357, 3.101, 6.168], [1.845, 5.504, 15.879], [4.376, 3.952, 17.649], [7.425, 7.302, 22.898], [0.896, 10.115, 15.929], [9.814, 8.92, 15.073], [8.573, 2.053, 23.326], [6.533, 5.865, 17.32], [8.899, 3.804, 21.513], [7.65, 3.519, 18.539], [10.102, 8.839, 19.679], [3.323, 5.549, 23.323], [0.925, 3.8, 21.32], [0.886, 9.052, 23.278], [8.98, 1.847, 18.062], [8.795, 9.016, 18.198], [8.574, 9.051, 23.326], [0.97, 3.682, 19.265], [6.174, 3.805, 21.313], [3.495, 2.062, 16.913], [5.787, 3.808, 19.126], [0.689, 7.117, 19.215], [7.425, 3.803, 22.899], [3.329, 9.056, 23.322], [6.132, 9.054, 23.267], [4.765, 9.055, 21.793], [10.368, 3.393, 14.115], [10.016, 9.053, 21.804], [3.328, 2.053, 23.322], [7.703, 0.243, 13.456], [3.644, 3.803, 21.505], [2.036, 5.685, 18.647], [10.026, 10.602, 17.363], [1.907, 8.403, 15.736], [3.649, 7.303, 21.513], [9.541, 5.385, 15.881], [4.764, 2.055, 21.792], [7.428, 0.302, 22.899], [0.884, 2.054, 23.281], [10.016, 2.054, 21.805], [2.178, 3.801, 22.903], [5.979, 0.195, 19.104], [2.05, 2.626, 15.585], [8.897, 7.306, 21.508], [6.128, 5.554, 23.27], [2.178, 7.303, 22.904], [6.175, 7.301, 21.311], [0.927, 7.306, 21.319], [10.125, 5.508, 19.605], [3.648, 0.306, 21.506], [4.761, 2.614, 15.383], [2.298, 2.619, 18.426], [2.183, 0.302, 22.904], [3.551, 0.84, 13.453], [5.968, 7.406, 18.921], [10.238, 3.549, 17.59], [10.162, 2.231, 19.703], [5.114, 2.033, 19.687], [0.88, 5.557, 23.271], [5.116, 5.628, 19.652], [8.57, 5.556, 23.322], [4.762, 5.552, 21.795], [3.462, 5.648, 17.116], [6.132, 2.056, 23.266], [4.962, 9.06, 19.685], [4.296, 7.415, 17.478], [0.569, 3.965, 15.813], [7.979, 7.209, 18.898], [8.901, 0.303, 21.513], [0.927, 0.302, 21.324], [6.176, 0.302, 21.313], [6.343, 1.363, 15.501], [10.012, 5.556, 21.798], [0.242, 7.051, 15.268], [5.845, 10.018, 15.18], [6.613, 2.471, 13.656], [9.67, 9.853, 13.207], [5.114, 4.018, 13.837], [6.505, 8.762, 13.602], [6.982, 4.644, 15.016], [10.218, 7.499, 17.486], [1.761, 2.135, 13.336], [8.426, 8.19, 12.404], [8.564, 4.411, 13.67], [8.655, 5.399, 17.831], [7.967, 0.411, 18.992], [5.314, 1.022, 17.338], [8.054, 1.829, 16.3], [4.044, 9.015, 15.988], [6.724, 9.093, 17.896], [3.188, 3.794, 12.744], [0.693, 0.48, 14.189], [8.65, 2.573, 12.117]]}, "run_times": ["melt and quench of 2 cells with the learned potential PET-MAD, 64 runs (164 atoms): 4,088 to 6,541 s each on 4 vCPUs (AMD EPYC).", "r²SCAN relaxation in VASP, 127 runs (164 atoms): 902 to 9,894 s each on 16 vCPUs (AMD EPYC, Intel Xeon).", "HSE06 single point in VASP, 4 runs (164 atoms): 1,234 to 2,274 s each on 16 vCPUs (AMD EPYC).", "r²SCAN relaxation in VASP, with no result as it passed its time limit: 24,004 s on 16 vCPUs (AMD EPYC)."]}